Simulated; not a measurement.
{"formula": "La2TaNbN5", "space_group": "Cmc2_1", "property": "plasma frequency and Fermi velocity", "method": {"name": "r²SCAN", "program": "The DFT code and BoltzTraP2 26.3.1", "known_error": "In our tests on 28 metals, its plasma frequencies missed the measured ones by 13% in the median and were mostly too high, most of all in the magnets Fe and FeSn, at 1.7 and 2.6 times the measured."}, "notes": ["BoltzTraP2 interpolated the bands from 144 irreducible k-points. The sums over the Fermi surface are at 300 K, without spin–orbit coupling. The plasma frequency is Drude's, unscreened. All electrons are taken to have one mean free path λ, which isn't calculated. Correlations that make electrons heavier are left out."], "structure": {"cell": {"a": 3.408, "b": 13.585, "c": 10.909}, "sites": [["La", "4a", 0, 0.1066, 0], ["La", "4a", 0, 0.147, 0.3987], ["Ta", "4a", 0, 0.2244, 0.6744], ["Nb", "4a", 0, 0.4662, 0.2298], ["N", "4a", 0, 0.0549, 0.6414], ["N", "4a", 0, 0.2784, 0.0485], ["N", "4a", 0, 0.316, 0.2969], ["N", "4a", 0, 0.3677, 0.6862], ["N", "4a", 0, 0.4921, 0.8974]], "relaxed_in": "r²SCAN", "starting_structure": "a calculated one from the Alexandria database"}, "values": {"plasma_frequency_eV": 1.88, "rms_fermi_velocity_1e5_m_per_s": 2.5, "resistivity_times_mean_free_path_1e-16_ohm_m2": 38.1, "lowest_plasma_frequency_eV": 1.45, "highest_plasma_frequency_eV": 2.3, "resistivity_times_mean_free_path_along_best_axis_1e-16_ohm_m2": 23.5, "resistivity_times_mean_free_path_along_worst_axis_1e-16_ohm_m2": 55.3}, "ground_state": {"method": "r²SCAN", "program": "dft", "energy_above_hull_meV_per_atom": 78, "magnetic_order": "none"}, "notes_on_the_results": {"notes": ["The plasma frequency is 2.30 eV along a, 1.81 along c and 1.45 along b, with a root mean square of 1.88. On their own k-mesh, these sums have 0.30 states per eV and atom at the Fermi level.", "The resistivity times λ is 23.5 × 10⁻¹⁶ Ω m² along a, 54.9 along c and 55.3 along b, with a harmonic mean of 38.1."]}, "run_times": {"this_property": ["r²SCAN single point with band energies, 3 runs (18 atoms, 180 k-points): from 25 s (bands at 144 k-points) to 37 s (bands at 320 k-points) on 16 vCPUs, summing to 93 s.", "BoltzTraP2, band interpolation and Boltzmann transport, 2 runs (18 atoms, 5 bands): 2 s (144 irreducible k-points) and 3 s (88 irreducible k-points) on 4 vCPUs.", "Together these used 25 vCPU-minutes."]}}